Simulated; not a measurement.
{"formula": "BeGeAsP", "space_group": "I2_12_12_1", "property": "surface energy and band edges", "of": {"face": "(0 1 1)", "terminations": ["As, with Be at 0.56 Å beneath it as cut", "Be, with P at 0.52 Å beneath it as cut"]}, "method": {"name": "r²SCAN on a slab, with HSE06 for the band edges that are marked so", "program": "dft", "known_error": "We haven't tested such a face's values against measurement."}, "notes": ["The surface stress is rough: in our test on one face of a metal, it went from 0.8 to 1.9 N/m with the mesh and the thickness.", "The cut breaks 6.4 Be–P (2.19 Å), 3.2 Be–As (2.25 Å) and 3.2 Ge–As (2.41 Å) bonds per nm², for the two new faces together.", "The slab's two sides differ, so its energy and stress are their means, and any pair of numbers is in the order of the terminations.", "The slab is bare and stoichiometric. A learned potential (PET-OMat) chose its cut and starting positions, from which r²SCAN relaxed it, with its middle held. A reconstruction may have been missed."], "caution": "Some of these results are doubtful; see the notes after them.", "structure": {"cell": {"a": 5.284, "b": 5.297, "c": 10.628}, "sites": [["Be", "4c", 0, 0.25, 0.1184], ["Ge", "4c", 0, 0.25, 0.6221], ["As", "4a", 0.2182, 0, 0.25], ["P", "4b", 0.25, 0.4777, 0]], "relaxed_in": "r²SCAN", "starting_structure": "a calculated one from the Open Quantum Materials Database", "slab": {"atoms": 40, "thickness_A": 23.7, "surface_cell": {"a": 5.28, "b": 6.5, "gamma": 66.0}}}, "values": {"mean_surface_energy_J_per_m2": 1.29, "ionisation_energy_eV": null, "electron_affinity_eV": null, "mean_tensile_surface_stress_averaged_over_directions_N_per_m": 1.4, "outer_atoms_move_out_from_slab_middle_A": [{"As": 0.0}, {"Be": -0.74}]}, "ground_state": {"method": "r²SCAN", "program": "dft", "energy_above_hull_meV_per_atom": 8, "magnetic_order": "none"}, "notes_on_the_results": {"notes": ["Once relaxed, the slab seems to have an electric field inside, which tilts its levels from one face to the other. So its levels are unreliable, and aren't given as values.", "The slab has no gap, because its faces have states of their own or charge passes between them. Moments or a larger reconstruction could open a gap and lower the energy.", "Another cut of this face gives 1.16 J/m², as the mean of its two sides.", "Another cut of this face gives 1.25 J/m².", "The remaining notes are on the crystal's structure and ground state.", "At its size, the gap in r²SCAN is typically 20 to 40% too narrow, by our tests, and can be under half the real one."]}, "run_times": {"this_property": ["The learned potential PET-OMat, first guess at the structure, which DFT may not use (8 atoms): 7 s on 4 vCPUs (AMD EPYC).", "The learned potential PET-OMat, screening and relaxations of candidate slabs, 3 runs (at most 128 atoms): from 43 s (1 face) to 5.3 min (14 faces) on 16 vCPUs, summing to 7.0 min.", "r²SCAN single point, 28 runs: from 10 s (24 atoms, 16 k-points, cell with vacuum) to 4.4 min (80 atoms, 54 k-points, cell with vacuum) on 16 vCPUs (AMD EPYC), summing to 29 min.", "r²SCAN single point, 5 runs: from 21 s (8 atoms, 225 k-points) to 38 s (16 atoms, 144 k-points) on 4 vCPUs (AMD EPYC), summing to 2.4 min.", "r²SCAN relaxation in a fixed cell, 11 runs (cell with vacuum): from 22 s (24 atoms, 16 k-points, 5 steps) to 2.1 min (80 atoms, 12 k-points, 7 steps) on 16 vCPUs (AMD EPYC), summing to 11 min.", "r²SCAN single point with band energies, 4 runs (cell with vacuum): from 64 s (40 atoms, 25 k-points, bands at 20 k-points) to 2.4 min (80 atoms, 18 k-points, bands at 18 k-points) on 16 vCPUs (AMD EPYC), summing to 7.5 min.", "r²SCAN single point with band energies, 2 runs (8 atoms, bands at 1 k-point): 9 s (128 k-points) and 10 s (5×5×5 k-mesh) on 4 vCPUs (AMD EPYC).", "HSE06 single point with band energies (8 atoms, 5×5×5 k-mesh, bands at 3 k-points): 28 s on 16 vCPUs (AMD EPYC).", "HSE06 single point, 5 runs (cell with vacuum): from 5.2 min (24 atoms, 9 k-points) to 2.4 h (48 atoms, 8 k-points) on 16 vCPUs (AMD EPYC), summing to 3.5 h.", "Together these used 71 vCPU-hours.", "These runs were for 6 cuts of its faces together."]}}